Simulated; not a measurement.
{"formula": "CaTiS3", "space_group": "P1", "property": "spin–orbit splittings at the band edges", "method": {"name": "r²SCAN with spin–orbit coupling", "program": "dft", "known_error": "In our tests on 11 semiconductors with no atom heavier than tellurium, r²SCAN's split-off energies were typically 5% under the measured ones (in Carrier and Wei, arXiv:cond-mat/0403409), while its gaps are usually too narrow, and its spin splittings have had only one test against measurement (Sakano et al., arXiv:1205.3005)."}, "notes": ["The bands, and so the gap, were made self-consistent with spin–orbit coupling, with no atom moved.", "Coordinates of k are in the reciprocal axes of the conventional cell.", "The remaining notes are on the crystal's structure and ground state.", "The gap in r²SCAN is typically 20 to 30% too narrow, by our tests."], "structure": {"cell": {"a": 5.977, "b": 6.755, "c": 6.973, "alpha": 113.18, "beta": 102.94, "gamma": 103.67}, "sites": [["Ca", "1a", 0, 0, 0], ["Ca", "1a", 0.3971, 0.444, 0.6798], ["Ti", "1a", 0.1434, 0.8133, 0.5103], ["Ti", "1a", 0.6126, 0.7876, 0.4063], ["S", "1a", 0.218, 0.4807, 0.2909], ["S", "1a", 0.3698, 0.0132, 0.3547], ["S", "1a", 0.4632, 0.9309, 0.8197], ["S", "1a", 0.7425, 0.673, 0.1205], ["S", "1a", 0.8171, 0.5994, 0.583], ["S", "1a", 0.9767, 0.1229, 0.6493]], "relaxed_in": "r²SCAN", "starting_structure": "a calculated one from the Alexandria database"}, "values": {"r²SCAN_gap_without_the_coupling_eV": 1.12, "r²SCAN_gap_with_the_coupling_eV": 1.12, "valence_top_at": "near k = (0.06, 0.27, 0.29)", "conduction_bottom_at": "zone-boundary point k = (0, 0, 0.5)", "valence_spin_splitting_meV": 6, "conduction_spin_splitting_meV": 0, "conduction_spin_splitting_coefficient_α_eV_Å": "under 0.05"}, "ground_state": {"method": "r²SCAN", "program": "dft", "energy_above_hull_meV_per_atom": 109, "magnetic_order": "none"}, "notes_on_the_results": {"notes": ["Without the coupling, neither edge is a threefold level that lies clear of the other bands, so no split-off energy is given.", "Spins at the valence edge: the band's two branches lie 5.7 meV apart. The edge is a valley away from the k-points at which time reversal makes them meet, so it has no linear coefficient. Of such points the band comes nearest to the edge at the zone-boundary point k = (0, 0, 0.5), 69 meV lower, near which its branches part by 2αk, with α of 0.05 eV Å roughly along [2 1 3] and next to nothing across it.", "Spins at the conduction edge: the band's two branches lie within 1 meV of each other. Near the zone-boundary point k = (0, 0, 0.5) they have no splitting that is linear in k, or one with a coefficient under 0.05 eV Å. The fit gives about 0.012, which is too small to be resolved here."]}, "run_times": {"this_property": ["r²SCAN+SOC single point with band energies (10 atoms, 48 k-points, with a search for the band edges over many further k-points): 49 s on 16 vCPUs (Intel Xeon)."]}}